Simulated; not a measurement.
{"formula": "SrMg3Al8", "space_group": "P3m1", "property": "orbital make-up of the electronic states", "method": {"name": "r²SCAN, with Löwdin's projections of the states", "program": "our DFT code", "known_error": "In our tests on 61 crystals, our DFT code and VASP agreed within 0.05 eV on a centre and 1 point on a share nine times in ten, but another choice of orbitals often changes a share by 10 to 60% of itself, and typically moves a centre by 0.1 eV, or by 0.3 for an early metal's d and 0.7 for a metal's p."}, "notes": ["Our DFT code projects the states on free atoms' orbitals, made orthogonal by Löwdin's method, and our own script averages over energy, so counts and shares are approximate.", "A shell's centre is the mean energy of the middle 80% of its filled states, over all its element's atoms, and its marks are the means around their 10% and 90% points. Its count includes its share of the bonds, so a formally empty shell has one too.", "Energies are from the Fermi level, and states are counted down to −17 eV. A shell may have gaps between its marks, so its centre is a mean and needn't be a level. Weight in a distant band can pull a mark far out, and the centre too.", "Densities of states are of both spins, and are converged to about 5%, except beside narrow peaks and in dips. Those at the Fermi level are averaged over about 0.1 eV, so beside a steep edge they take in its tail.", "The rest of the states lies in shells that aren't named, such as most elements' outer s, or in no orbital, as between the atoms. Most metals' empty p shells aren't projected on, so their neighbours' counts and shares take in part of that weight.", "The empty d shell of Sr is projected on for the shares, and not for the counts.", "The d shell of Sr is wide enough to take in part of the neighbours' states, so its weight at the Fermi level can be too high."], "structure": {"cell": {"a": 5.498, "c": 9.052}, "sites": [["Sr", "1a", 0, 0, 0], ["Mg", "1a", 0, 0, 0.38], ["Mg", "1b", "1/3", "2/3", 0.4989], ["Mg", "1b", "1/3", "2/3", 0.8495], ["Al", "1c", "2/3", "1/3", 0.4421], ["Al", "1c", "2/3", "1/3", 0.934], ["Al", "3d", 0.4973, 0.5027, 0.1992], ["Al", "3d", 0.8365, 0.1635, 0.6783]], "relaxed_in": "r²SCAN", "starting_structure": "a calculated one from the Alexandria database"}, "values": {"filled_shells": {"Al 3p": {"electrons_per_atom": 2.5, "centre_eV": -3.46, "lower_mark_eV": -7.3, "upper_mark_eV": -0.7}}, "states_at_the_fermi_level_per_eV_per_atom": 0.41, "mean_states_per_eV_per_atom_in_ranges_from_the_fermi_level": {"−1.5 to 0 eV": 0.39, "−0.3 to 0 eV": 0.43, "0 to 0.3 eV": 0.34, "0 to 1.5 eV": 0.42}, "shares_at_the_fermi_level_percent": {"Al 3p": 57, "Sr 4d": 9, "the rest": 34}, "states_at_the_fermi_level_per_eV_per_atom_of_its_element": {"Sr 4d": 0.45, "Al 3p": 0.35}}, "ground_state": {"method": "r²SCAN", "program": "our DFT code", "energy_above_hull_meV_per_atom": 58, "magnetic_order": "none"}, "notes_on_the_results": {"notes": ["Within 1.5 eV of the Fermi level the density of states, per eV and atom and averaged over about 0.1 eV, is highest (0.49) at +0.75 eV. Within 1.5 eV of the Fermi level it is lowest (0.31) at −1.10 eV."]}, "run_times": {"this_property": ["Our DFT code, r²SCAN single point with density of states, 2 runs (12 atoms, 256 k-points, 1,568-point k-mesh for the density of states): 22 to 23 s each on 16 vCPUs (AMD EPYC).", "Of these, the runs added for the analysis of the shells (methods run: r²SCAN) used 6.1 vCPU-minutes.", "Of these, the runs added for the analysis of the Fermi level (methods run: r²SCAN) used 5.9 vCPU-minutes.", "A calculation may also rest on runs that weren't added for it."]}}